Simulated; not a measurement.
{"formula": "HfIr2Au", "space_group": "P4/mmm", "property": "orbital make-up of the electronic states", "method": {"name": "r²SCAN, with Löwdin's projections of the states", "program": "our DFT code", "known_error": "In our tests on 61 crystals, our DFT code and VASP agreed within 0.05 eV on a centre and 1 point on a share nine times in ten, but another choice of orbitals often changes a share by 10 to 60% of itself, and typically moves a centre by 0.1 eV, or by 0.3 for an early metal's d and 0.7 for a metal's p."}, "notes": ["Our DFT code projects the states on free atoms' orbitals, made orthogonal by Löwdin's method, and our own script averages over energy, so counts and shares are approximate.", "A shell's centre is the mean energy of the middle 80% of its filled states, over all its element's atoms, and its marks are the means around their 10% and 90% points. Its count includes its share of the bonds, so a formally empty shell has one too.", "Energies are from the Fermi level, and states are counted down to −12 eV, or −17 for Hf 5d. A shell may have gaps between its marks, so its centre is a mean and needn't be a level. Weight in a distant band can pull a mark far out, and the centre too.", "Densities of states are of both spins, and are converged to about 5%, except beside narrow peaks and in dips. Those at the Fermi level are averaged over about 0.1 eV, so beside a steep edge they take in its tail.", "The rest of the states lies in shells that aren't named, such as most elements' outer s, or in no orbital, as between the atoms. Most metals' empty p shells aren't projected on, so their neighbours' counts and shares take in part of that weight.", "These states are calculated without spin–orbit coupling, which would split Au 5d, Hf 5d and Ir 5d."], "values": {"filled_shells": {"Hf 5d": {"electrons_per_atom": 3.0, "centre_eV": -3.6, "lower_mark_eV": -6.7, "upper_mark_eV": -1.1}, "Ir 5d": {"electrons_per_atom": 8.0, "centre_eV": -2.83, "lower_mark_eV": -5.8, "upper_mark_eV": -0.8}, "Au 5d": {"electrons_per_atom": 9.4, "centre_eV": -5.62, "lower_mark_eV": -6.8, "upper_mark_eV": -2.7}}, "states_at_the_fermi_level_per_eV_per_atom": 0.78, "mean_states_per_eV_per_atom_in_ranges_from_the_fermi_level": {"−1.5 to 0 eV": 0.78, "−0.3 to 0 eV": 0.72, "0 to 0.3 eV": 0.57, "0 to 1.5 eV": 0.23}, "shares_at_the_fermi_level_percent": {"Ir 5d": 78, "Au 5d": 14, "Hf 5d": 4, "the rest": 5}, "states_at_the_fermi_level_per_eV_per_atom_of_its_element": {"Hf 5d": 0.11, "Ir 5d": 1.2, "Au 5d": 0.42}}, "structure": {"cell": {"a": 4.075, "c": 3.85}, "sites": [["Hf", "1a", 0, 0, 0], ["Ir", "2e", 0, 0.5, 0.5], ["Au", "1c", 0.5, 0.5, 0]], "relaxed_in": "r²SCAN", "starting_structure": "a calculated one from the Alexandria database"}, "ground_state": {"method": "r²SCAN", "program": "our DFT code", "energy_above_hull_meV_per_atom": 93, "magnetic_order": "none"}, "notes_on_the_results": {"notes": ["Within 1.5 eV of the Fermi level the density of states, per eV and atom and averaged over about 0.1 eV, is highest (1.09) at the lower end of that range. Within 1.5 eV of the Fermi level it is lowest (0.077) at +0.85 eV."]}, "run_times": {"this_property": ["Our DFT code, r²SCAN single point with density of states (4 atoms, 9×9×9 k-mesh, 4,352-point k-mesh for the density of states): 31 s on 4 vCPUs (Intel Xeon)."]}}